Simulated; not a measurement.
{"formula": "GaAlO3", "space_group": "C2/m", "property": "point defect", "of": {"defect": "Al on Ga's site"}, "method": {"name": "r²SCAN supercell at one k-point, searched from several starting structures in PBEsol, corrected for its size, and set against HSE06's band edges, with the energies of the states that are stable or nearly so from a larger supercell of 190 atoms", "program": "VASP 6.6.1, with our DFT code for the band edges and the permittivity, and pydefect 0.10.1 for the correction", "known_error": "This sort of defect wasn't checked systematically, but donors' levels deeper than 0.1 eV were 0.4 eV from measured ones on average, and anion vacancies' 0.6 eV; formation energies were 0.5 eV off for Schottky and Frenkel pairs, nearly all in halides, and a like calculation of neutral oxygen vacancies was 0.8 eV off; those tests had no larger supercell."}, "notes": ["Charges from +2 to −2 were calculated, in a supercell of 100 atoms whose images lie 10.3 Å apart. There, at one mean-value k-point, away from Γ, VASP relaxed 24 defect structures with PBEsol, and then, with r²SCAN, the best at each charge that the defect held. A relaxation stops, often at its first step in the second functional, once it is predicted to gain under 4 meV more in the first or 8 meV in the second, and that gain is counted. One that runs out of steps may have up to 50 meV left. The size correction (after Kumagai and Oba) uses a static permittivity of 8.4 to 11.1 by axis.", "An electron that might trap itself beside it wasn't sought. Only the nearest neighbours are listed, so longer bonds may be left out. HSE06 often makes so wide a gap too narrow, by a few tenths of an eV or, in the widest, by over 2 eV, so levels may lie further from one edge or both than is given, and one just inside the true gap may be missed. The edges' error also passes into the formation energies of charged states, and of those with a shallow or localised carrier.", "The remaining notes are on the crystal's structure and ground state.", "The gap in r²SCAN is typically 20 to 30% too narrow, by our tests."], "caution": "Some of these results are doubtful; see the notes after them.", "values": {"host_band_gap_eV": 5.14, "stable_charges": [0], "transition_levels": [], "formation_energy_with_fermi_level_at_valence_band_top_eV": {"0": -0.01}, "formation_energy_with_fermi_level_in_mid_gap_eV": -0.01, "growth_for_these_energies": {"favours_the_defect": "most", "chemical_potentials_from_elements_at_0_K_eV": {"Al": -3.23, "Ga": -0.18}, "in_equilibrium_with": ["solid Al₂O₃ from the Materials Project", "solid Ga₂O₃ from the Materials Project"]}}, "structure": {"cell": {"a": 12.003, "b": 2.954, "c": 5.724, "beta": 104.26}, "sites": [["Ga", "4i", 0.0915, 0, 0.2969], ["Al", "4i", 0.3399, 0, 0.1816], ["O", "4i", 0.1651, 0, 0.6174], ["O", "4i", 0.1751, 0, 0.0611], ["O", "4i", 0.4988, 0, 0.2409]], "relaxed_in": "r²SCAN", "starting_structure": "an ordered model of a disordered alloy, made by putting other elements into a structure from the Materials Project or the Crystallography Open Database and relaxing it with the learned potential PET-OMat"}, "ground_state": {"method": "r²SCAN", "program": "our DFT code", "energy_above_hull_meV_per_atom": 2, "magnetic_order": "none"}, "notes_on_the_results": {"notes": ["Aligned by the mean electrostatic potential, HSE06's valence-band top lies 0.88 eV below r²SCAN's, and its conduction-band bottom 0.28 eV above r²SCAN's, whose gap is 3.97 eV with the supercell's settings. Unless it is said below, a deep level stays put while those edges move, so its depth changes by that edge's shift.", "With r²SCAN, VASP also relaxed the states that are stable or nearly so in a larger supercell, of 190 atoms whose images lie 13.1 Å apart, and corrected them likewise. That changed their energies by 0.00 eV at +1 with the hole trapped and −0.01 eV at 0. The results include those changes, while the structures, the relaxation that follows a capture and any other state's energy are the first cell's. Counting from the valence-band top, the first cell alone gave (+1/0) at 0.62 eV. Not all of that is settled.", "At a charge of 0, it has 4 O at 1.76 to 1.81 Å, where Ga had 4 O at 1.83 to 1.87 Å. At a charge of +1 the defect has the localised hole. 78% of its orbital is on one O. The O's 3 bonds to Al, of 1.77 to 1.90 Å, lengthen by between 0.09 and 0.14 Å.", "These energies put the crystal 2 meV per atom above its competing phases of other formulas, which is within the functional's error, so it is taken as level with them, which narrows the chemical potentials' range or fixes them.", "The following capture's numbers are only for information, and aren't settled, since the energy of one of its two charges isn't. At a charge of +1 the defect can capture an electron from the conduction-band bottom, which frees 4.53 eV. The atoms then move, by 1.5 amu^½ Å in mass-weighted distance, and give 1.25 eV to phonons, so the emission peaks at 3.28 eV. Of that relaxation, 0.38 eV is the correction for the cell's size, mostly for the ions' polarisation beyond it. The motion and its forces are only those within the cell. By the forces that set off that motion, the phonons' mean energy is 70 meV, and so the Huang–Rhys factor is 18. That makes the band 0.70 eV wide at half its height in the cold, and 0.75 eV at 300 K. The two states' parabolas cross 2.1 eV up, which is the classical barrier to capture without light. Any error in HSE06's gap passes into these energies.", "A hole traps itself beside it by 0.61 eV, and in the perfect crystal by 0.63 eV, so the defect hardly binds it, and the energy and levels at a charge of +1 aren't counted.", "These numbers aren't settled, and are only for information. With the Fermi level at the valence-band top, the formation energy came out at −0.62 eV at a charge of +1. A localised carrier's energy is from an orbital of the distorted cell without it, and moves with its band edge from r²SCAN to HSE06. Counted from the valence-band top, the runs put the level (+1/0) at 0.61 eV.", "O₂ is taken as no richer than at 1000 K and 1 bar, and all else is at 0 K. When neutral it costs about nothing, so it mixes freely with the host."]}, "run_times": {"this_property": ["Our DFT code, r²SCAN single point (10 atoms, 96 k-points): 6 s on 4 vCPUs (AMD EPYC).", "Our DFT code, HSE06 single point with band energies (10 atoms, 80 k-points, bands at 3 k-points): 32 s on 16 vCPUs (AMD EPYC).", "Our DFT code, r²SCAN single point with band energies (10 atoms, 200 k-points, bands at 4 k-points): 9 s on 4 vCPUs (AMD EPYC).", "Our DFT code, r²SCAN DFPT Γ-point phonons, permittivity and Born charges with their ground state (10 atoms, 96 k-points, further k-points of its own for the field's response): 14 s on 16 vCPUs (AMD EPYC).", "pydefect, finite-size charge corrections, 27 runs: 2 to 6 s each on 4 vCPUs, summing to 72 s.", "Its runs, timed or not, include those on the perfect crystal, and any on an element, but not those behind its hull of competing phases."]}}